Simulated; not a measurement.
{"material": "amorphous Si₇₄N₂₆ at 2.586 g/cm³", "nominal_atomic_percent": {"N": 26.0, "Si": 74.0}, "how_its_cells_were_made": "Learned potentials (NEPs) cooled 6 melts of about 100 atoms (starting temperature 2700 to 3300 K) at 4.7 to 23 K/ps, at the stated density. Of several coolings of each, the amorphous one of lowest energy was annealed by the learned potential PET-MAD. The amorphous ones were 6 from NEP89. VASP, in r²SCAN+rVV10 without spin, then relaxed each glass's atoms at 0 K. Springs hindered gas molecules from forming while it was hot. The density is an input. So fast a quench leaves far more dangling bonds than a real film has, and the composition may really crystallise or unmix.", "cell": "Number 5 of 6. One cell's values scatter about the glass's.", "atoms_in_the_cell": {"N": 26, "Si": 74}, "structure": {"method": "A learned potential's quench, last relaxed in r²SCAN+rVV10 by our DFT code.", "cubic_cell_side_angstrom": 11.618, "positions_angstrom": {"N": [[6.43, 10.86, 4.7], [3.79, 2.15, 4.91], [6.31, 10.59, 1.97], [7.73, 7.2, 9.81], [9.55, 8.09, 3.26], [6.64, 2.84, 0.0], [6.13, 8.4, 0.13], [4.95, 1.43, 1.69], [6.21, 1.66, 6.41], [4.68, 8.72, 4.97], [6.93, 8.25, 3.3], [8.57, 1.07, 5.12], [5.94, 4.14, 2.32], [2.31, 1.77, 2.49], [3.93, 11.28, 3.63], [9.81, 3.33, 4.15], [10.99, 5.92, 4.07], [4.28, 11.34, 6.35], [11.05, 6.9, 1.29], [5.73, 6.02, 4.49], [9.52, 4.99, 6.36], [6.19, 5.59, 11.49], [7.14, 3.48, 4.67], [8.26, 5.65, 3.56], [8.34, 6.86, 1.0], [7.78, 1.92, 2.41]], "Si": [[5.09, 5.16, 1.15], [10.28, 6.06, 7.55], [4.77, 11.35, 2.09], [8.33, 2.39, 3.99], [0.79, 2.64, 2.36], [0.96, 5.86, 4.82], [7.17, 0.29, 5.88], [0.74, 5.27, 8.35], [3.38, 10.14, 0.6], [7.11, 7.03, 11.43], [0.31, 0.42, 11.05], [4.51, 4.54, 9.27], [1.36, 11.54, 7.46], [6.96, 3.23, 6.39], [6.53, 4.18, 10.54], [9.58, 5.04, 4.55], [4.6, 5.57, 5.76], [9.11, 10.35, 1.07], [7.17, 10.01, 3.38], [7.71, 1.68, 10.82], [1.62, 4.64, 1.44], [11.01, 7.3, 2.99], [3.37, 1.91, 1.08], [3.61, 6.92, 9.8], [3.6, 10.69, 7.85], [9.11, 3.47, 7.21], [11.41, 10.91, 9.08], [3.78, 7.76, 6.17], [4.23, 0.61, 9.5], [11.48, 10.36, 0.98], [8.8, 1.05, 1.2], [1.19, 3.93, 6.16], [9.41, 9.81, 3.49], [6.3, 2.55, 1.68], [5.44, 7.61, 3.83], [1.67, 8.84, 1.41], [4.06, 6.96, 2.15], [9.71, 9.6, 5.97], [4.75, 10.47, 4.94], [11.49, 10.8, 3.36], [5.97, 5.11, 7.53], [3.22, 3.82, 5.0], [1.28, 7.0, 9.86], [3.67, 2.53, 8.28], [7.4, 10.84, 8.04], [1.01, 6.72, 0.56], [1.36, 2.3, 8.05], [11.3, 8.6, 9.21], [2.85, 1.02, 3.96], [8.72, 3.5, 9.59], [11.48, 2.8, 4.52], [11.19, 8.11, 6.94], [6.77, 7.23, 8.31], [2.67, 5.39, 3.29], [2.63, 0.38, 11.12], [4.5, 1.49, 6.36], [4.4, 8.13, 0.09], [6.72, 4.83, 3.72], [9.48, 7.05, 9.62], [9.83, 6.27, 0.27], [9.65, 11.26, 7.67], [1.52, 7.91, 5.74], [10.83, 2.03, 0.75], [6.41, 11.5, 10.1], [4.55, 8.39, 8.25], [8.02, 8.8, 7.22], [1.02, 3.65, 10.01], [1.06, 8.8, 3.64], [8.21, 7.2, 2.75], [9.9, 1.44, 6.26], [6.85, 9.97, 0.39], [3.25, 3.95, 11.59], [10.49, 4.0, 11.15], [0.72, 0.52, 5.13]]}}, "density": {"method": "It's an input.", "g_per_cm3": 2.59}, "pressure": {"method": "The static pressure at that density, in r²SCAN+rVV10 by our DFT code.", "known_error": "It was within 1.5 GPa of VASP's in 19 films. It depends on the quench, and isn't a prediction of a deposited film's stress.", "gpa": 0.3}, "thermal_conductivity": {"method": "Calculated by the harmonic theory of Allen and Feldman, in r²SCAN+rVV10 without spin, by our plane-wave PAW DFT code. That relaxed the cell's atoms again at its volume, to 0.003 eV/Å, and found its force constants by perturbation theory, at 500 eV and the k-point (¼, ¼, ¼). They were interpolated to 4×4×4 wavevectors. The long-ranged forces of the Born charges are left out in this cell, where the filled and empty levels at that k-point, which may be a defect's, lie within 0.5 eV, and the levels there are smeared by 0.05 eV. A mode's diffusivity sums its couplings to the others by the heat flux, and we gave that sum's delta function a Gaussian's standard deviation of 1.3 meV, which is four spacings of the lower half of the modes. The modes have Bose–Einstein statistics, and the structure is frozen at every temperature. Anharmonicity, the long free paths of sound waves, any electrons' heat and a film's interfaces are left out.", "known_error": "It failed its check, and can read far too low. For 17 films of silicon nitride, silicon and carbon at room temperature, it gave a median 0.7 of the measured value, and 0.4 to 1.0 for eight in ten. It told them apart no better than one constant does. Hydrogenated silicon came out at a third of the measured value, and a bulk diamond-like carbon at under a tenth. Three carbon films read 0.8 to 1.5 at room temperature, and 0.4 to 0.9 at 100 K.", "cautions": ["Some of these results are doubtful; see the notes after them."], "at_300_k_w_per_m_k": 0.811, "along_x_y_and_z_at_300_k_w_per_m_k": [0.768, 0.876, 0.789], "by_temperature_w_per_m_k": {"100 K": 0.43, "150 K": 0.6, "200 K": 0.704, "250 K": 0.769, "300 K": 0.811, "400 K": 0.86, "500 K": 0.886, "600 K": 0.901}, "notes_on_the_results": {"cautions": ["In this cell, halving or doubling the Gaussian changes the value at 100 K by 15%."]}}, "run_times": ["r²SCAN+rVV10 relaxation, perturbation theory and Allen–Feldman sums in our DFT code (100 atoms): 661 s on 16 vCPUs (AMD EPYC)."]}